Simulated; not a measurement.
{"formula": "Li2ScSbO", "space_group": "P4/mmm", "property": "plasma frequency and Fermi velocity", "method": {"name": "r²SCAN", "program": "The DFT code and BoltzTraP2 26.3.1", "known_error": "In our tests on 28 metals, its plasma frequencies missed the measured ones by 13% in the median and were mostly too high, most of all in the magnets Fe and FeSn, at 1.7 and 2.6 times the measured."}, "notes": ["BoltzTraP2 interpolated the bands from 11616 irreducible k-points. The sums over the Fermi surface are at 300 K, without spin–orbit coupling. The plasma frequency is Drude's, unscreened. All electrons are taken to have one mean free path λ, which isn't calculated. Correlations that make electrons heavier are left out."], "structure": {"cell": {"a": 4.193, "c": 4.246}, "sites": [["Li", "2e", 0, 0.5, 0.5], ["Sc", "1a", 0, 0, 0], ["Sb", "1c", 0.5, 0.5, 0], ["O", "1b", 0, 0, 0.5]], "relaxed_in": "r²SCAN", "starting_structure": "a calculated one from the Alexandria database"}, "values": {"plasma_frequency_eV": 1.34, "rms_fermi_velocity_1e5_m_per_s": 6.77, "resistivity_times_mean_free_path_1e-16_ohm_m2": 186, "lowest_plasma_frequency_eV": 0.91, "highest_plasma_frequency_eV": 1.51, "resistivity_times_mean_free_path_along_best_axis_1e-16_ohm_m2": 144, "resistivity_times_mean_free_path_along_worst_axis_1e-16_ohm_m2": 446}, "ground_state": {"method": "r²SCAN", "program": "dft", "energy_above_hull_meV_per_atom": 61, "magnetic_order": "none"}, "notes_on_the_results": {"notes": ["The plasma frequency is 1.51 eV in the ab plane and 0.91 along c, with a root mean square of 1.34. On their own k-mesh, these sums have 0.022 states per eV and atom at the Fermi level.", "The resistivity times λ is 144 × 10⁻¹⁶ Ω m² in the ab plane and 446 along c, with a harmonic mean of 186."]}, "run_times": {"this_property": ["r²SCAN single point with band energies, 7 runs (5 atoms, 588 k-points): from 11 s (bands at 105 k-points) to 20 s (bands at 320 k-points) on 4 vCPUs (Intel Xeon), summing to 1.7 min.", "r²SCAN single point with band energies, 7 runs (5 atoms, 588 k-points): from 8 s (bands at 624 k-points) to 21 s (bands at 3,872 k-points) on 16 vCPUs (Intel Xeon), summing to 1.8 min.", "BoltzTraP2, band interpolation and Boltzmann transport, 4 runs (5 atoms, 4 bands): from 8 s (252 irreducible k-points) to 13 s (1,584 irreducible k-points) on 4 vCPUs (AMD EPYC), summing to 43 s.", "BoltzTraP2, band interpolation and Boltzmann transport, 2 runs (5 atoms, 4 bands): 89 s (4,216 irreducible k-points) and 11 min (11,616 irreducible k-points) on 32 vCPUs (AMD EPYC).", "Together these used 7.6 vCPU-hours."]}}